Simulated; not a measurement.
{"formula": "Ra2PbHfO6", "space_group": "Fm-3m", "property": "spin–orbit splittings at the band edges", "method": {"name": "r²SCAN with spin–orbit coupling", "program": "dft", "known_error": "In our tests on 11 semiconductors with no atom heavier than tellurium, r²SCAN's split-off energies were typically 5% under the measured ones (in Carrier and Wei, arXiv:cond-mat/0403409), while its gaps are usually too narrow, and its spin splittings have had only one test against measurement (Sakano et al., arXiv:1205.3005)."}, "notes": ["The bands, and so the gap, were made self-consistent with spin–orbit coupling, with no atom moved.", "The crystal has an inversion, which with time reversal keeps every level twofold, so no band's spins are split.", "The remaining notes are on the crystal's structure and ground state.", "Nearly all the compounds of Ra from which the hull is built are copies of like elements' compounds, so a missing competing phase is likelier than usual.", "The gap in r²SCAN is typically 20 to 30% too narrow, by our tests."], "structure": {"cell": {"a": 8.54}, "sites": [["Ra", "8c", 0.25, 0.25, 0.25], ["Pb", "4a", 0, 0, 0], ["Hf", "4b", 0.5, 0.5, 0.5], ["O", "24e", 0.2558, 0, 0]], "relaxed_in": "r²SCAN", "starting_structure": "a guess, made by putting other elements into another crystal's structure, with its cell estimated from like compounds, by learned potentials and a fit to DFT's volumes"}, "values": {"r²SCAN_gap_without_the_coupling_eV": 2.5, "r²SCAN_gap_with_the_coupling_eV": 2.51, "valence_top_at": "L", "conduction_bottom_at": "Γ", "valence_spin_splitting_meV": 0, "valence_spin_splitting_coefficient_α_eV_Å": 0, "conduction_spin_splitting_meV": 0, "conduction_spin_splitting_coefficient_α_eV_Å": 0}, "ground_state": {"method": "r²SCAN", "program": "dft", "energy_above_hull_meV_per_atom": 0, "magnetic_order": "none"}, "notes_on_the_results": {"notes": ["Without the coupling, the valence edge at Γ is a threefold level. With it, the second pair of levels there lies under 1 meV lower than the first, and the third 18 meV lower. The closest fit to one threefold level has a split-off energy of 18 meV. That doesn't count as a value, since without the coupling another level lies only 239 meV beyond it, and may be among those pairs.", "Without the coupling, the conduction edge isn't a threefold level that lies clear of the other bands, so it gets no split-off energy."]}, "run_times": {"this_property": ["r²SCAN+SOC single point with band energies (10 atoms, 4×4×4 k-mesh, with a search for the band edges over many further k-points): 43 s on 16 vCPUs (Intel Xeon)."]}}